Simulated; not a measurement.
{"series": "On α-AlF₃(01-12) at its sixfold site, SiL₄ hands one L to one Al atom, and leaves with one of the surface's halogen atoms", "what_changes": "the ligand L", "about": "These values are gathered from the members' own records, and the series may have further members that aren't given here. A pair of members is compared in the methods that have both. The methods disagree on it if two put it in opposite orders, each by more than any stated margin, and it's otherwise too close to tell if one is within that margin. Signs are counted likewise. A percentage is null where the mean size is within the margin. Agreement between methods doesn't show that they're right.", "quantities": [{"quantity": "the largest rise on the whole way from the reactants to the products, any desorption included, in eV", "methods_and_checks": ["A model of a step in thermal atomic layer etching. Materials and reagents are varied systematically, so this pair needn't be a known or workable etch. A star marks what is bound to the surface. Each gas is the one written molecule, though some would condense or form dimers, as those of Al and Ga do strongly. Plane-wave PAW DFT on slabs in the DFT code, with no zero-point terms. A learned potential proposed the structures, r²SCAN+rVV10 converged them, and any other method is a single point on those. This sort missed our check against the temperatures at which chlorosilanes begin to exchange Cl for F on fluoride powders, which tests only an order. Over 14 cases, the path's highest point over the free reagent in r²SCAN+rVV10 put 16 of 22 like pairs (73%) in the measured order, where the mark was 75% and chance gives 50%. No other reagent or sort of surface was tested. Si(CH₃)₄, which doesn't react, lay above SiCl₄ on 5 of the 5 fluorides that have both values, where the mark was 5 of 6. No single step's measured barrier was found. RPBE has no dispersion term, so can put a state that dispersion binds, as it does a large adsorbed molecule, far too high. The methods' agreement is therefore also counted without it. A search with twice the effort and another seed led DFT to a highest saddle or a product over 0.1 eV lower in 8 of 28 repeated cases (by up to 1.19 eV), and to another sort of outcome in 3. On bare oxides alone, it found a lower one in 4 of 7. "], "members": [{"member": "Br", "note": "F* + SiBr₄ → Br* + SiFBr₃. Si goes to a terminal F of the same Al atom. In r²SCAN+rVV10 this path's own products lie 0.3 eV above the saddle. Its path's highest saddle is another motion's. In r²SCAN+rVV10 it is the leaving molecule's desorption (with any later settling of the surface), after the exchange, from the most strongly bound state that a separate search found, into which no path was calculated. Along the path alone it's 0.65 eV. Its own record lists a doubt.", "r²SCAN+rVV10": 1.21, "HSE06-D3(BJ)": 1.16, "rev-vdW-DF2": 0.97, "RPBE": 1.23, "ωB97M-V": 1.2}, {"member": "CH₃", "note": "F* + Si(CH₃)₄ → CH₃* + SiF(CH₃)₃. Si goes to a bridging F of the same Al atom. In r²SCAN+rVV10 this path's own products lie 0.2 eV above the saddle. DFT also followed a path whose top lies 1.29 eV lower. In r²SCAN+rVV10 another proposed path, which wasn't followed, has a saddle 0.4 eV lower. Its path ends far above the lowest product."}, {"member": "Cl", "note": "F* + SiCl₄ → Cl* + SiFCl₃. Si goes to a terminal F of the same Al atom. The path starts after a move of one of the surface's F, whose barrier is unknown. No path was converged up to one of its minima, so a higher saddle may lie there. Its own record lists a doubt.", "r²SCAN+rVV10": 1.09, "HSE06-D3(BJ)": 1.0, "rev-vdW-DF2": 0.85, "RPBE": 0.99, "ωB97M-V": 1.07}], "agreement": {"margin": 0.03, "all methods but RPBE": {"on_each_member's_sign": {"agree": 2, "disagree": 0}, "on_each_pair's_order": {"agree": 1, "disagree": 0}}, "all methods": {"on_each_member's_sign": {"agree": 2, "disagree": 0}, "on_each_pair's_order": {"agree": 1, "disagree": 0}}, "HSE06-D3(BJ) against r²SCAN+rVV10": {"on_each_member's_sign": {"agree": 2, "disagree": 0}, "on_each_pair's_order": {"agree": 1, "disagree": 0}, "mean_difference": -0.07, "mean_absolute_difference_as_percent_of_the_mean_size": 6.1, "mean_absolute_difference_in_changes_between_members_as_percent_of_their_mean_size": 33.3}, "rev-vdW-DF2 against r²SCAN+rVV10": {"on_each_member's_sign": {"agree": 2, "disagree": 0}, "on_each_pair's_order": {"agree": 1, "disagree": 0}, "mean_difference": -0.24, "mean_absolute_difference_as_percent_of_the_mean_size": 20.9, "mean_absolute_difference_in_changes_between_members_as_percent_of_their_mean_size": 0.0}, "ωB97M-V against r²SCAN+rVV10": {"on_each_member's_sign": {"agree": 2, "disagree": 0}, "on_each_pair's_order": {"agree": 1, "disagree": 0}, "mean_difference": -0.015, "mean_absolute_difference_as_percent_of_the_mean_size": 1.3, "mean_absolute_difference_in_changes_between_members_as_percent_of_their_mean_size": 8.3}, "RPBE against r²SCAN+rVV10": {"on_each_member's_sign": {"agree": 2, "disagree": 0}, "on_each_pair's_order": {"agree": 1, "disagree": 0}, "mean_difference": -0.04, "mean_absolute_difference_as_percent_of_the_mean_size": 5.2, "mean_absolute_difference_in_changes_between_members_as_percent_of_their_mean_size": 100.0}}}, {"quantity": "the adsorption energy, in eV", "methods_and_checks": ["A model of a step in thermal atomic layer etching. Materials and reagents are varied systematically, so this pair needn't be a known or workable etch. A star marks what is bound to the surface. Each gas is the one written molecule, though some would condense or form dimers, as those of Al and Ga do strongly. Plane-wave PAW DFT on slabs in the DFT code, with no zero-point terms. A learned potential proposed the structures, r²SCAN+rVV10 converged them, and any other method is a single point on those. This sort missed our check against the temperatures at which chlorosilanes begin to exchange Cl for F on fluoride powders, which tests only an order. Over 14 cases, the path's highest point over the free reagent in r²SCAN+rVV10 put 16 of 22 like pairs (73%) in the measured order, where the mark was 75% and chance gives 50%. No other reagent or sort of surface was tested. Si(CH₃)₄, which doesn't react, lay above SiCl₄ on 5 of the 5 fluorides that have both values, where the mark was 5 of 6. No single step's measured barrier was found. RPBE has no dispersion term, so can put a state that dispersion binds, as it does a large adsorbed molecule, far too high. The methods' agreement is therefore also counted without it. A search with twice the effort and another seed led DFT to a highest saddle or a product over 0.1 eV lower in 8 of 28 repeated cases (by up to 1.19 eV), and to another sort of outcome in 3. On bare oxides alone, it found a lower one in 4 of 7. "], "members": [{"member": "Br", "note": "F* + SiBr₄ → Br* + SiFBr₃. The gas is bound as an adduct, by its Si to the surface's F. Its own record lists a doubt.", "r²SCAN+rVV10": -0.75, "HSE06-D3(BJ)": -0.66, "rev-vdW-DF2": -0.46, "RPBE": 0.94, "ωB97M-V": -0.69}, {"member": "CH₃", "note": "F* + Si(CH₃)₄ → CH₃* + SiF(CH₃)₃. Its own record lists a doubt.", "r²SCAN+rVV10": -0.93, "HSE06-D3(BJ)": -0.89, "rev-vdW-DF2": -0.74, "RPBE": 0.12, "ωB97M-V": -0.89}, {"member": "Cl", "note": "F* + SiCl₄ → Cl* + SiFCl₃. Its own record lists a doubt.", "r²SCAN+rVV10": -0.69, "HSE06-D3(BJ)": -0.64, "rev-vdW-DF2": -0.52, "RPBE": 0.39, "ωB97M-V": -0.67}], "agreement": {"margin": 0.03, "all methods but RPBE": {"on_each_member's_sign": {"agree": 3, "disagree": 0}, "on_each_pair's_order": {"agree": 2, "disagree": 1}}, "all methods": {"on_each_member's_sign": {"agree": 0, "disagree": 3}, "on_each_pair's_order": {"agree": 2, "disagree": 1}}, "HSE06-D3(BJ) against r²SCAN+rVV10": {"on_each_member's_sign": {"agree": 3, "disagree": 0}, "on_each_pair's_order": {"agree": 2, "disagree": 0, "too_close_to_tell": 1}, "mean_difference": 0.06, "mean_absolute_difference_as_percent_of_the_mean_size": 7.6, "mean_absolute_difference_in_changes_between_members_as_percent_of_their_mean_size": 20.8}, "rev-vdW-DF2 against r²SCAN+rVV10": {"on_each_member's_sign": {"agree": 3, "disagree": 0}, "on_each_pair's_order": {"agree": 2, "disagree": 1}, "mean_difference": 0.217, "mean_absolute_difference_as_percent_of_the_mean_size": 27.4, "mean_absolute_difference_in_changes_between_members_as_percent_of_their_mean_size": 50.0}, "ωB97M-V against r²SCAN+rVV10": {"on_each_member's_sign": {"agree": 3, "disagree": 0}, "on_each_pair's_order": {"agree": 2, "disagree": 0, "too_close_to_tell": 1}, "mean_difference": 0.04, "mean_absolute_difference_as_percent_of_the_mean_size": 5.1, "mean_absolute_difference_in_changes_between_members_as_percent_of_their_mean_size": 16.7}, "RPBE against r²SCAN+rVV10": {"on_each_member's_sign": {"agree": 0, "disagree": 3}, "on_each_pair's_order": {"agree": 2, "disagree": 1}, "mean_difference": 1.27, "mean_absolute_difference_as_percent_of_the_mean_size": 161.2, "mean_absolute_difference_in_changes_between_members_as_percent_of_their_mean_size": 266.7}}}, {"quantity": "the reaction energy, in eV", "methods_and_checks": ["A model of a step in thermal atomic layer etching. Materials and reagents are varied systematically, so this pair needn't be a known or workable etch. A star marks what is bound to the surface. Each gas is the one written molecule, though some would condense or form dimers, as those of Al and Ga do strongly. Plane-wave PAW DFT on slabs in the DFT code, with no zero-point terms. A learned potential proposed the structures, r²SCAN+rVV10 converged them, and any other method is a single point on those. This sort missed our check against the temperatures at which chlorosilanes begin to exchange Cl for F on fluoride powders, which tests only an order. Over 14 cases, the path's highest point over the free reagent in r²SCAN+rVV10 put 16 of 22 like pairs (73%) in the measured order, where the mark was 75% and chance gives 50%. No other reagent or sort of surface was tested. Si(CH₃)₄, which doesn't react, lay above SiCl₄ on 5 of the 5 fluorides that have both values, where the mark was 5 of 6. No single step's measured barrier was found. RPBE has no dispersion term, so can put a state that dispersion binds, as it does a large adsorbed molecule, far too high. The methods' agreement is therefore also counted without it. A search with twice the effort and another seed led DFT to a highest saddle or a product over 0.1 eV lower in 8 of 28 repeated cases (by up to 1.19 eV), and to another sort of outcome in 3. On bare oxides alone, it found a lower one in 4 of 7. "], "members": [{"member": "Br", "note": "F* + SiBr₄ → Br* + SiFBr₃. Its own record lists a doubt.", "r²SCAN+rVV10": -0.17, "HSE06-D3(BJ)": -0.17, "rev-vdW-DF2": -0.1, "RPBE": 0.02, "ωB97M-V": -0.21}, {"member": "CH₃", "note": "F* + Si(CH₃)₄ → CH₃* + SiF(CH₃)₃. The surface after is in the lowest form that was found with the ligand on that atom, and not the path's own. Its own record lists a doubt.", "r²SCAN+rVV10": 0.47, "rev-vdW-DF2": 0.42, "RPBE": 0.48, "HSE06-D3(BJ)": 0.44, "ωB97M-V": 0.42}, {"member": "Cl", "note": "F* + SiCl₄ → Cl* + SiFCl₃. Its own record lists a doubt.", "r²SCAN+rVV10": -0.19, "HSE06-D3(BJ)": -0.19, "rev-vdW-DF2": -0.13, "RPBE": -0.04, "ωB97M-V": -0.21}], "agreement": {"margin": 0.03, "all methods but RPBE": {"on_each_member's_sign": {"agree": 3, "disagree": 0}, "on_each_pair's_order": {"agree": 2, "disagree": 0, "too_close_to_tell": 1}}, "all methods": {"on_each_member's_sign": {"agree": 2, "disagree": 0, "too_close_to_tell": 1}, "on_each_pair's_order": {"agree": 2, "disagree": 0, "too_close_to_tell": 1}}, "HSE06-D3(BJ) against r²SCAN+rVV10": {"on_each_member's_sign": {"agree": 3, "disagree": 0}, "on_each_pair's_order": {"agree": 2, "disagree": 0, "too_close_to_tell": 1}, "mean_difference": -0.01, "mean_absolute_difference_as_percent_of_the_mean_size": 3.6, "mean_absolute_difference_in_changes_between_members_as_percent_of_their_mean_size": 4.5}, "rev-vdW-DF2 against r²SCAN+rVV10": {"on_each_member's_sign": {"agree": 3, "disagree": 0}, "on_each_pair's_order": {"agree": 2, "disagree": 0, "too_close_to_tell": 1}, "mean_difference": 0.0267, "mean_absolute_difference_as_percent_of_the_mean_size": 21.7, "mean_absolute_difference_in_changes_between_members_as_percent_of_their_mean_size": 18.2}, "ωB97M-V against r²SCAN+rVV10": {"on_each_member's_sign": {"agree": 3, "disagree": 0}, "on_each_pair's_order": {"agree": 2, "disagree": 0, "too_close_to_tell": 1}, "mean_difference": -0.0367, "mean_absolute_difference_as_percent_of_the_mean_size": 13.3, "mean_absolute_difference_in_changes_between_members_as_percent_of_their_mean_size": 4.5}, "RPBE against r²SCAN+rVV10": {"on_each_member's_sign": {"agree": 2, "disagree": 0, "too_close_to_tell": 1}, "on_each_pair's_order": {"agree": 2, "disagree": 0, "too_close_to_tell": 1}, "mean_difference": 0.117, "mean_absolute_difference_as_percent_of_the_mean_size": 42.2, "mean_absolute_difference_in_changes_between_members_as_percent_of_their_mean_size": 27.3}}}]}